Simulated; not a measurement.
{"title": "O₃ breaking its O–O bond, on bare Ru(10-10)", "sort": "an etchant's dissociation", "process": "chemical etching, by neutral molecules or atoms in a vacuum, with no ions, light or solvent", "equation": "the surface + O₃(g) → O (on 2 Ru) + O₂ (on 2 Ru)", "notation": "A star marks an atom that is bound to the rest of the solid, a dot a dangling bond, and (g) one molecule or atom in the gas.", "surface": "bare Ru(10-10).", "molecules": ["O₃, ozone"], "series": [{"series": "A molecule breaks one of its bonds on a bare surface (the surface: bare Ru(10-10))", "what_changes": "the etchant", "here": "O₃"}, {"series": "A molecule breaks one of its bonds on a bare surface (the etchant: O₃)", "what_changes": "the surface and its site", "here": "bare Ru(10-10)"}], "method": {"slab": "The slab was cut from the bulk crystal, with 8 atomic layers. The lowest 4 are held at the bulk's places. For this record DFT relaxed all but the 32 held atoms of the slab's 64 (Ru₆₄), in a periodic cell of 10.79 by 10.07 Å at 122° (0.92 nm²) that is 25 Å high.", "dft": "Plane-wave PAW DFT, with a cutoff of 540 eV (around which the plane waves fade out), a 3×3 mesh of k-points centred on Γ, Gaussian smearing of 0.2 eV and a dipole correction. Each gas is one molecule in a box, at the same cutoff. Structures were converged on r²SCAN+rVV10's own forces, to 0.03 eV/Å unless a doubt says otherwise, by our optimiser, in which a learned potential only chooses the next point. Each energy is then a single point with a search for lower electronic states, magnetic ones included. The values in rev-vdW-DF2 and RPBE are such single points on r²SCAN+rVV10's structures, and not those methods' own minima or saddles. RPBE has no dispersion term, so can put a state that dispersion binds, as it does a large adsorbed molecule, far too high.", "search": "Paths were searched with the potential PET-MAD (PET-MAD-S 1.6, learned from r²SCAN without spin), with D3(BJ) added. From 6 choices of reacting atoms it relaxed 80 poses with the bonds half made, tried to climb from 16 of them to saddles, and drove the bonds from 10 other starts, and found 10 paths, repeats included. The choices were of these sorts: with only O drawn to Ru; with O drawn to Ru and O to Ru. One of the lowest paths was then tried in DFT. A lower path, or another reaction altogether, may exist. Any barrier between the gas and the path's start wasn't searched for in DFT. Beside those counts, a second search from 40 new starts, with another learned potential, offered DFT no further path. The lowest product was sought from poses of the whole gas, and then by 598 relaxations in another learned potential, with the fragments set down at random sites or as in like cases' products. DFT relaxed 4 of the forms that those searches gave. The times that are listed leave out those searches' runs on the potentials.", "zero_point_terms": "They are harmonic, from the vibrations of 5 atoms at and around the reacting bonds, with all the others held.", "warnings": "The optimiser's points go through the program's interface for dynamics, which can warn of a trajectory's energy whenever the search jumps to an unrelated structure. A real change of electronic state at a given structure shows against its single point, and is then listed as a doubt."}, "known_errors": ["This sort of step hasn't been checked against measurements. Where 17 saddles from the same search were set against experiments, mostly for small molecules on silicon and metals, r²SCAN+rVV10's energy from the gas was off by 0.38 eV on average (70% of their mean size), and too low in 16. In a related check of 14 measured bonds of H, O, Cl and I atoms to metals, r²SCAN+rVV10 overbound by a mean 12% (28% in the four with a halogen), where RPBE erred by 5%.", "In a random 44 steps with a whole barrier, a harder search from another seed moved that by a mean 0.04 eV (3%), and lowered no highest saddle by over 0.05 eV, but in two it found only a barrier 0.3 or 0.5 eV (5 or 48%) higher. Of eight with a partial or stray path, it lowered one by 1.05 eV (75% of those barriers' mean). Of 11 with no barrier, it gave a saddle in one. ", "Energies are electronic ones, extrapolated to no smearing, with no zero-point, thermal or entropy terms and no spin–orbit coupling. They hold for this slab and coverage, and the slab's size wasn't varied for this case."], "doubts": ["Some of these results are doubtful; see the notes after them."], "reacting_bonds": {"mechanism_searched": "One O–O bond parts. The halves were drawn towards open atoms of the surface, but are free to end anywhere, or to part further.", "site_and_mechanism": "with O drawn to Ru and O to Ru", "bonds_to_break": ["O65–O66"], "pairs_that_the_search_drew_together": ["Ru49–O65", "Ru57–O66"]}, "outcome": "No barrier was found along this path. DFT followed it downhill to the reacted state. It starts 0.42 eV below the reactants apart, with the gas's nearest atom 3.2 Å from one of the surface's. The lowest product found with no other bond of the gas parted is O (on 3 Ru) + O₂ (on 2 Ru). At another site the product's fragments didn't hold, but parted further as DFT relaxed them, for a reaction energy of -9.80 eV in r²SCAN+rVV10.", "values": [{"quantity": "barrier from the path's start to its end", "definition": "No saddle was found, in r²SCAN+rVV10. The other methods didn't test that.", "eV": {"r²SCAN+rVV10": 0.0}}, {"quantity": "reaction energy", "definition": "The energy of the path's end less that of the reactants apart. It's negative where the step releases energy. The product is the minimum in which this path ends, and may not be the lowest.", "eV": {"r²SCAN+rVV10": -7.12, "rev-vdW-DF2": -6.81, "RPBE": -5.95}, "agreement": "The slab's 2 methods with dispersion agree on the sign, and span 0.31 eV, or 4% of r²SCAN+rVV10's value. RPBE, without dispersion, has the same sign as r²SCAN+rVV10.", "zero_point_term_to_add_eV": {"r²SCAN+rVV10": 0.03}}, {"quantity": "reaction energy to the lowest product found", "definition": "The energy of the same bond's splitting, to the lowest product of a separate search over sites and conformers, which a learned potential proposed and DFT relaxed. No path to that product was calculated. This case's series take this value. In it O65 is bonded to Ru64, Ru62 and Ru49; O66 is bonded to O67 and Ru63.", "eV": {"r²SCAN+rVV10": -7.28, "rev-vdW-DF2": -6.91, "RPBE": -5.94}, "agreement": "The slab's 2 methods with dispersion agree on the sign, and span 0.37 eV, or 5% of r²SCAN+rVV10's value. RPBE, without dispersion, has the same sign as r²SCAN+rVV10."}], "notes": ["In rev-vdW-DF2 the atoms' moments differ much from r²SCAN+rVV10's in the surface before the step and the path's end.", "In RPBE the atoms' moments differ much from r²SCAN+rVV10's in the surface before the step and the path's end."], "states": {"about": "All of these are r²SCAN+rVV10's, unless a key names another method. An atom's number is its place in the cell, and a bonded neighbour is any atom within about 1.3 times the sum of the covalent radii, which at a saddle can be a mere contact. Energies count from the surface before the step, with any arriving gas far away. Atoms' moments are Hirshfeld's. Where a molecule has no bound empty level, its LUMO is a state of its box. A d band's centre is taken from 10 eV below the Fermi level to 5 eV above. The dipole is the whole cell's, and is positive where its positive end is on top.", "in_order": [{"state": "the surface before the step", "is": "a minimum", "bonded_neighbours_Å": {"Ru49": "10 Ru at 2.61 to 2.70", "Ru57": "8 Ru at 2.60 to 2.70"}, "bader_charges_e": {"Ru49": -0.03, "Ru57": -0.05}, "moments_muB": {"cell": 0.0, "Ru49": 0.0, "Ru57": 0.77}, "work_function_eV": 4.86, "d_band_centres_from_the_fermi_level_eV": {"Ru49": -1.85, "Ru57": -1.68}, "cell's_moment_by_method_muB": {"r²SCAN+rVV10": 0.0, "rev-vdW-DF2": 0.0, "RPBE": 0.0}, "dipole_e_Å": 0.01}, {"state": "the arriving gas", "is": "a molecule of O₃", "lengths_Å": {"O65–O66": 1.27}, "bonded_neighbours_Å": {"O65": "O66 1.27", "O66": "O67 1.27, O65 1.27"}, "bader_charges_e": {"O65": -0.1, "O66": 0.21}, "moments_muB": {"molecule": 0.0, "O65": -0.34, "O67": 0.34}, "homo_lumo_gap_eV": {"r²SCAN+rVV10": 2.37}}, {"state": "the path's start", "is": "no minimum, but the point from which DFT's free relaxation began, as the potential's search placed it", "energy_eV": -0.42, "lengths_Å": {"O65–O66": 1.31, "Ru49–O65": 4.39, "Ru57–O66": 4.38}}, {"state": "the path's end", "is": "a minimum", "energy_eV": -7.12, "lengths_Å": {"O65–O66": 4.32, "Ru49–O65": 3.02, "Ru57–O66": 5.04}, "bonded_neighbours_Å": {"Ru49": "10 Ru at 2.60 to 2.71", "Ru57": "O65 1.88, 8 Ru at 2.59 to 2.84", "O65": "Ru63 1.88, Ru57 1.88", "O66": "O67 1.42, Ru62 1.90"}, "bader_charges_e": {"Ru49": 0.06, "Ru57": 0.32, "O65": -0.84, "O66": -0.39, "sum over the atoms from the gas": -1.62}, "moments_muB": {"cell": 0.0, "Ru49": 0.0, "Ru57": 0.17, "O65": 0.0, "O66": 0.0}, "work_function_eV": 5.55, "dipole_e_Å": -0.35, "other_bonds_since_the_reactants": "Ru57–O65, Ru62–O66, Ru63–O65 and Ru64–O67 formed"}]}, "structures": {"about": "Positions in Å of the reacting groups and the atoms that hold them, with the vacuum along +z. The minima and saddles are r²SCAN+rVV10's. The slab is periodic in its plane, so two bonded atoms may be printed a cell apart.", "the path's start": "Ru49 4.04 5.31 13.01; Ru57 5.39 7.43 13.74; Ru62 2.70 3.19 13.69; Ru63 2.69 7.44 13.71; Ru64 5.39 3.19 13.70; O65 5.03 7.10 16.90; O66 4.94 6.35 17.96; O67 6.02 6.09 18.58", "the path's end": "Ru49 4.05 5.27 12.96; Ru57 5.46 7.42 13.82; Ru62 2.74 3.19 13.82; Ru63 2.63 7.42 13.82; Ru64 5.36 3.19 13.82; O65 4.05 7.44 15.06; O66 3.34 3.22 15.63; O67 4.76 3.22 15.63"}, "notes_on_the_results": {"doubts": ["In r²SCAN+rVV10 this slab is slightly lower with weak magnetic moments, which are probably an artefact of the functional."]}, "run_times": ["search for the step's paths with the learned potential PET-MAD and D3(BJ) (67 atoms): 575 s on 16 vCPUs (AMD EPYC).", "starts for a second search with the learned potential PET-MAD and D3(BJ) (67 atoms): 192 s on 8 vCPUs (AMD EPYC).", "searches for saddles and their ends with a learned potential, and not DFT (67 atoms): 25 s on one shared H100.", "r²SCAN+rVV10 relaxation, with the learned potential PET-MAD choosing the steps, 6 runs (64 to 67 atoms): 170 to 3,053 s each on 16 vCPUs (AMD EPYC, AMD EPYC 9755, Intel Xeon 6975P-C).", "r²SCAN+rVV10 single point, with a search for lower electronic states, 8 runs (64 to 67 atoms): 1,340 to 5,978 s each on 16 vCPUs (AMD EPYC, AMD EPYC 9755, Intel Xeon).", "r²SCAN+rVV10 relaxation of a molecule in the DFT code, with the learned potential PET-MAD choosing the steps, 2 runs (3 atoms): 35 to 133 s each on 8 vCPUs (AMD EPYC).", "r²SCAN+rVV10 single point of a molecule in the DFT code, with a search for lower electronic states, 2 runs (3 atoms): 69 to 90 s each on 8 vCPUs (AMD EPYC).", "r²SCAN+rVV10 search for saddles and their ends in the DFT code, with the learned potential PET-MAD choosing the steps (67 atoms): 5,684 s on 16 vCPUs (Intel Xeon).", "rev-vdW-DF2 single point, with a search for lower electronic states, 3 runs (64 to 67 atoms): 323 to 770 s each on 16 vCPUs (AMD EPYC 9755, Intel Xeon).", "RPBE single point, with a search for lower electronic states, 3 runs (64 to 67 atoms): 301 to 629 s each on 16 vCPUs (AMD EPYC, AMD EPYC 9755, Intel Xeon).", "rev-vdW-DF2 single point of a molecule in the DFT code, with a search for lower electronic states (3 atoms): 36 s on 8 vCPUs (AMD EPYC).", "RPBE single point of a molecule in the DFT code, with a search for lower electronic states (3 atoms): 18 s on 8 vCPUs (AMD EPYC).", "r²SCAN+rVV10 force constants by finite differences in the DFT code, 2 runs (64 to 67 atoms): 5,265 to 5,707 s each on 16 vCPUs (Intel Xeon).", "r²SCAN+rVV10 force constants by finite differences in the DFT code (3 atoms): 182 s on 8 vCPUs (AMD EPYC)."]}